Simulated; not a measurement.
{"formula": "Sc3GaC", "space_group": "Pm-3m", "property": "relaxed structure and formation energy", "method": {"name": "r²SCAN", "program": "dft", "known_error": "On alloys and other crystals with few anions or none in our tests, it missed measured formation enthalpies by 0.05 eV per atom and volumes by 1.5% on average."}, "notes": ["A learned potential took the relaxation's first steps, and DFT finished it. No distortion of lower symmetry was looked for, except any that an order of spins or orbitals brings, so the crystal may be unstable against one.", "The hull is built from a list of measured and predicted phases of these elements, in the same method. Most of those were relaxed by a learned potential and then loosely by DFT, which in a few left the potential's cell as it was.", "In our tests the cohesive energies of 22 transition metals missed by 0.4 eV per atom on average, and a compound carries its elements' errors in proportion.", "Our list of phases has no other structure of this formula, so none was compared."], "caution": "Some of these results are doubtful; see the notes after them.", "structure": {"cell": {"a": 4.467}, "sites": [["Sc", "3c", 0, 0.5, 0.5], ["Ga", "1a", 0, 0, 0], ["C", "1b", 0.5, 0.5, 0.5]], "relaxed_in": "r²SCAN", "before_relaxation": {"source": "a calculated one from the Materials Project", "space_group": "Pm-3m", "cell": {"a": 4.474}, "sites": [["Sc", "3c", 0, 0.5, 0.5], ["Ga", "1a", 0, 0, 0], ["C", "1b", 0.5, 0.5, 0.5]]}}, "values": {"formation_energy_eV_per_atom": -0.786, "energy_above_hull_meV_per_atom": 0, "cohesive_energy_eV_per_atom": 5.29, "band_gap_eV": 0.0, "states_at_fermi_level_per_eV_per_atom": 0.07, "unenhanced_sommerfeld_coefficient_mJ_per_K2_per_mol_of_atoms": 0.15, "density_g_per_cm3": 4.04, "volume_Å3_per_atom": 17.82, "magnetic_order": "none", "dimensions_of_bonding": 3, "is_polar": false, "nearest_neighbours_Å": {"Sc–C": 2.23, "Sc–Ga": 3.16}, "neighbours": {"Sc": "2 C at 2.23 Å (180° apart), 8 Sc at 3.16 Å and 4 Ga at 3.16 Å", "Ga": "12 Sc at 3.16 Å [cuboctahedron]", "C": "6 Sc at 2.23 Å [CSc₆ octahedron]"}, "lowest_mixture_of_other_formulas": [{"formula": "Sc3Ga2", "space_group": "I4/mcm", "share_of_atoms": 0.5, "formation_energy_eV_per_atom": -0.643, "structure_is_from": "the Materials Project"}, {"formula": "Sc4C3", "space_group": "I-43d", "share_of_atoms": 0.35, "formation_energy_eV_per_atom": -0.641, "structure_is_from": "the Materials Project"}, {"formula": "Sc2C", "space_group": "R-3m", "share_of_atoms": 0.15, "formation_energy_eV_per_atom": -0.579, "structure_is_by_analogy": true}], "energy_above_that_mixture_meV_per_atom": -154}, "notes_on_the_results": {"notes": ["The states at the Fermi level are averaged over about 0.1 eV. Its bands overlap so little that this average may be what gives it most of them, so they and the Sommerfeld coefficient are only rough.", "The formation energy is relative to hcp Sc (ferromagnetic in r²SCAN, unlike the real metal; the moments lower it by about 40 meV per atom), α-Ga and graphite.", "The relaxed crystal is itself among the listed phases, one from the Materials Project, and the Materials Project or the COD lists a sample in its space group.", "No lower state came from starting with parallel spins.", "It has no gap, as the valence and conduction bands overlap, by at least 0.16 eV.", "Its bands, in r²SCAN, touch or overlap only slightly, and that functional can close a real gap."]}, "run_times": {"relaxation_and_ground_state": ["r²SCAN single point, 5 runs (5 atoms): from 2 s (500 k-points, light settings) to 8 s (500 k-points, spin-polarised, light settings) on 4 vCPUs (AMD EPYC), summing to 23 s.", "r²SCAN relaxation (5 atoms, 500 k-points, 4 steps): 8 s on 4 vCPUs (AMD EPYC).", "r²SCAN single point with band energies, 3 runs (5 atoms, 500 k-points): from 2 s (bands at 9 k-points) to 7 s (bands at 289 k-points) on 4 vCPUs (AMD EPYC), summing to 14 s.", "Together these used 3.0 vCPU-minutes."]}}